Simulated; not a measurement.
{"formula": "YZr2Ru3", "space_group": "P4/mmm", "property": "plasma frequency and Fermi velocity", "method": {"name": "r²SCAN", "program": "The DFT code and BoltzTraP2 26.3.1", "known_error": "In our tests on 28 metals, its plasma frequencies missed the measured ones by 13% in the median and were mostly too high, most of all in the magnets Fe and FeSn, at 1.7 and 2.6 times the measured."}, "notes": ["BoltzTraP2 interpolated the bands from 192 irreducible k-points. The sums over the Fermi surface are at 300 K, without spin–orbit coupling. The plasma frequency is Drude's, unscreened. All electrons are taken to have one mean free path λ, which isn't calculated. Correlations that make electrons heavier are left out."], "values": {"plasma_frequency_eV": 5.14, "rms_fermi_velocity_1e5_m_per_s": 7.77, "resistivity_times_mean_free_path_1e-16_ohm_m2": 15.1, "lowest_plasma_frequency_eV": 5.01, "highest_plasma_frequency_eV": 5.2, "resistivity_times_mean_free_path_along_best_axis_1e-16_ohm_m2": 14.9, "resistivity_times_mean_free_path_along_worst_axis_1e-16_ohm_m2": 15.3}, "structure": {"cell": {"a": 3.291, "c": 10.005}, "sites": [["Y", "1a", 0, 0, 0], ["Zr", "2g", 0, 0, 0.3356], ["Ru", "1d", 0.5, 0.5, 0.5], ["Ru", "2h", 0.5, 0.5, 0.184]], "relaxed_in": "r²SCAN", "starting_structure": "a calculated one from the Open Quantum Materials Database"}, "ground_state": {"method": "r²SCAN", "program": "dft", "energy_above_hull_meV_per_atom": 0, "magnetic_order": "none"}, "notes_on_the_results": {"notes": ["The plasma frequency is 5.20 eV in the ab plane and 5.01 along c, with a root mean square of 5.14. On their own k-mesh, these sums have 0.30 states per eV and atom at the Fermi level.", "The resistivity times λ is 14.9 × 10⁻¹⁶ Ω m² in the ab plane and 15.3 along c, with a harmonic mean of 15.1."]}, "run_times": {"this_property": ["r²SCAN single point with band energies, 3 runs (6 atoms, 392 k-points): from 15 s (bands at 84 k-points) to 24 s (bands at 320 k-points) on 4 vCPUs (AMD EPYC), summing to 59 s.", "BoltzTraP2, band interpolation and Boltzmann transport, 2 runs (6 atoms, 5 bands): 9 s (84 irreducible k-points) and 11 s (192 irreducible k-points) on 4 vCPUs (AMD EPYC).", "Together these used 5.3 vCPU-minutes."]}}